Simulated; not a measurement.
{"formula": "MgZrF6", "space_group": "Fm-3m", "property": "electric field gradients and quadrupole couplings", "method": {"name": "r²SCAN", "program": "dft", "known_error": "In our tests on 74 crystals, 83 quadrupole couplings of various elements lay typically 10% from the measured ones, and within 25% four times in five, though small ones can be far off."}, "notes": ["The gradients are for atoms at rest. Vzz is the tensor's principal value of largest size.", "The remaining notes are on the crystal's structure and ground state.", "The gap of a halide in r²SCAN is typically 25 to 35% too narrow, by our tests."], "values": {"sites": {"Mg": {"Vzz_1e21_V_per_m2": 0.0}, "Zr": {"Vzz_1e21_V_per_m2": 0.0}, "F": {"Vzz_1e21_V_per_m2": 5.47, "asymmetry": 0.0, "Vzz_axis": "along ⟨100⟩ (along its bonds to Mg and Zr)"}}}, "structure": {"cell": {"a": 7.981}, "sites": [["Mg", "4a", 0, 0, 0], ["Zr", "4b", 0.5, 0.5, 0.5], ["F", "24e", 0.2479, 0, 0]], "relaxed_in": "r²SCAN", "starting_structure": "a calculated one from the Materials Project"}, "ground_state": {"method": "r²SCAN", "program": "dft", "energy_above_hull_meV_per_atom": 0, "magnetic_order": "none"}, "notes_on_the_results": {"notes": ["Among the atoms of F, Vzz lies along 3 different directions.", "By Löwdin's projections, F's p orbital along the axis of Vzz holds 1.85 electrons, and the two across it 1.91 each on average. These counts move charge from anions to cations, so they compare only between sites with like neighbours, and to about 0.03 electron. In our tests an imbalance of under 0.2 electron followed the gradient poorly."]}, "run_times": {"this_property": ["r²SCAN single point with electric field gradients (8 atoms, 7×7×7 k-mesh): 3 s on 4 vCPUs (AMD EPYC).", "r²SCAN single point (8 atoms, 7×7×7 k-mesh): 4 s on 4 vCPUs (AMD EPYC).", "Together these used 28 vCPU-seconds."]}}